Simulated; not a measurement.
{"formula": "Rb2Cu3AcF12", "space_group": "R-3m", "property": "orbital make-up of the electronic states", "method": {"name": "r²SCAN, with Löwdin's projections of the states", "program": "our DFT code", "known_error": "In our tests on 61 crystals, our DFT code and VASP agreed within 0.05 eV on a centre and 1 point on a share nine times in ten, but another choice of orbitals often changes a share by 10 to 60% of itself, and typically moves a centre by 0.1 eV, or by 0.3 for an early metal's d and 0.7 for a metal's p."}, "notes": ["Our DFT code projects the states on free atoms' orbitals, made orthogonal by Löwdin's method, and our own script averages over energy, so counts and shares are approximate.", "A shell's centre is the mean energy of the middle 80% of its filled states, over all its element's atoms, and its marks are the means around their 10% and 90% points. Its count includes its share of the bonds, so a formally empty shell has one too.", "What a shell has below the lowest energy that is counted, as in the 2s bands of N, O and F, is left out, so its count can be short.", "Energies are from the Fermi level, and states are counted down to −12 eV, or −17 for Rb 4p. A shell may have gaps between its marks, so its centre is a mean and needn't be a level. Weight in a distant band can pull a mark far out, and the centre too.", "Densities of states are of both spins, and are converged to about 5%, except beside narrow peaks and in dips. Those at the Fermi level are averaged over about 0.1 eV, so beside a steep edge they take in its tail.", "The empty d shell of Rb isn't projected on, though those of Ca, Sr and Ba are. So the other atoms' figures take in part of that weight, and can read up to about a fifth higher than they would beside one of those three.", "The rest of the states lies in shells that aren't named, such as most elements' outer s, or in no orbital, as between the atoms. Most metals' empty p shells aren't projected on, so their neighbours' counts and shares take in part of that weight.", "The d shell of Ac is wide enough to take in part of the neighbours' states, so its weight in the filled states and at the Fermi level can be too high.", "The f shell of Ac is empty in the free atom, so its count is mixed in from other states, and its weight in the filled states and at the Fermi level depends much on the projection.", "These states are calculated without spin–orbit coupling, which would split Rb 4p.", "The remaining notes are on the crystal's structure and ground state.", "Without a U, r²SCAN can turn an insulating oxide or halide with moments into a metal.", "r²SCAN can give a metal moments that are too large, or that the real one lacks, and can choose the wrong order."], "caution": "The crystal's structure or ground state is in some doubt; see the notes after the results.", "values": {"filled_shells": {"Rb 4p": {"electrons_per_atom": 6.0, "centre_eV": -9.25, "lower_mark_eV": -9.6, "upper_mark_eV": -8.8}, "Cu 3d": {"electrons_per_atom": 8.9, "centre_eV": -3.18, "lower_mark_eV": -5.8, "upper_mark_eV": -1.4}, "Ac 6d": {"electrons_per_atom": 0.8, "centre_eV": -4.64, "lower_mark_eV": -6.1, "upper_mark_eV": -2.8}, "Ac 5f": {"electrons_per_atom": 0.4, "centre_eV": -4.32, "lower_mark_eV": -6.5, "upper_mark_eV": -2.6}, "F 2p": {"electrons_per_atom": 5.6, "centre_eV": -4.01, "lower_mark_eV": -5.9, "upper_mark_eV": -2.3}}, "states_at_the_fermi_level_per_eV_per_atom": 0.043, "mean_states_per_eV_per_atom_in_ranges_from_the_fermi_level": {"−1.5 to 0 eV": 0.16, "−0.3 to 0 eV": 0.1, "0 to 0.3 eV": 0.074, "0 to 1.5 eV": 0.15}, "shares_at_the_fermi_level_percent": {"Cu 3d": 71, "F 2p": 26, "the rest": 3}, "states_at_the_fermi_level_per_eV_per_atom_of_its_element": {"Cu 3d": 0.18, "Ac 6d": 0.001, "Ac 5f": 0.0, "F 2p": 0.017}}, "structure": {"cell": {"a": 7.595, "c": 16.296}, "sites": [["Rb", "6c", 0, 0, 0.3939], ["Cu", "9d", 0.5, 0, 0.5], ["Ac", "3a", 0, 0, 0], ["F", "18h", 0.1219, 0.8781, 0.1428], ["F", "18h", 0.1496, 0.8504, 0.7191]], "relaxed_in": "r²SCAN", "starting_structure": "a calculated one from the Alexandria database"}, "ground_state": {"method": "r²SCAN", "program": "our DFT code", "energy_above_hull_meV_per_atom": 25, "magnetic_order": "ferromagnetic", "kind_of_order_is_decided_in_this_method": false}, "notes_on_the_results": {"notes": ["Within 1.5 eV of the Fermi level the density of states, per eV and atom and averaged over about 0.1 eV, is highest (0.41) at +1.15 eV. It stays above half of that from +0.98 to +1.23 eV. Within 1.5 eV of the Fermi level it is lowest (0.000) at the upper end of that range.", "The remaining notes are on the crystal's structure and ground state.", "The magnetic order is undecided, since the lowest states are too close to rank with confidence."]}, "run_times": {"this_property": ["Our DFT code, r²SCAN single point with density of states (18 atoms, 5×5×5 k-mesh, 11×11×11 k-mesh for the density of states, spin-polarised): 89 s on 16 vCPUs (Intel Xeon)."]}}